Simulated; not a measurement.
{"title": "A matched pair for the selective deposition of C-doped Si: SiH₃Me, with no inhibitor, on bare Ge and on SiO₂", "precursor": "SiH₃Me [methylsilane]", "series": ["Selective deposition: SiH₃Me [methylsilane], with no inhibitor, on two surfaces. The first is each member in turn, and the second is amorphous SiO₂ with 4.1 OH per nm²", "Selective deposition: each precursor, with no inhibitor, on two surfaces. The first is bare Ge(100), with buckled dimers (p(2×2)), and the second is amorphous SiO₂ with 4.1 OH per nm²"], "method": "Plane-wave PAW DFT, on periodic slabs. Learned potentials quenched any glass and proposed the poses and paths, and r²SCAN+rVV10 refined the lowest, so it gives the structures, bond lengths and charges. The other functionals' energies are single points on those structures, with hybrids only where the slab has a gap. A lower pose or path may exist, and only a few sorts of first reaction were searched.", "known_errors": "Such calculations failed our test of whether they predict a measured selectivity. A kinetic rule, which we fixed beforehand, turned their energies into a call of growth on one surface, on the other, or with no selectivity. It was right for 22 of 50 published cases (44%), where always saying “no selectivity” is right for 25. Of the 25 selective cases it got 6 and had 3 backwards, and it called 9 of the other 25 selective. Where all the functionals agreed it was right for 19 of 38. On 24 further cases it got 11, as does that same guess. This tests the slabs, the energies and that rule together, and says nothing of any one energy's accuracy. The simpler comparisons of rates that are given here weren't tested themselves, and neither they nor the methods' agreement should be read as a forecast of whether or where a film grows. Each surface is one small, ideal patch, which is taken to stay as it is. A rate is that of the most reactive site that was found, however scarce, so a face with few such sites can seem as reactive as one with many. Steps, grain boundaries, dirt, later reactions, the precursor's decomposition in the gas and the growth of nuclei are left out, so a ratio of first steps' rates isn't a film's selectivity. This method's transition states missed our check against measurements: r²SCAN+rVV10 put 18 of 19, mostly of small molecules on silicon and metals, lower against the gas than experiments do, and was off by 0.38 eV on average (76% of their mean size, or 3.7 decades in a rate at 250 °C), and rev-vdW-DF2 by 0.30 eV (59%). A second check judged r²SCAN+rVV10's mean errors by pass marks that we fixed beforehand. Its measurements are mostly of small molecules, and its desorptions mostly of weakly bound ones, near 200 K. The 55 free-energy barriers to desorption from metals were 22% off, mostly too high, which passes, but is no better than guessing one value for all (rev-vdW-DF2 was 30% off, mostly too low, and misses). Without Au and Ag r²SCAN+rVV10's error is 32%, which would miss. The 31 on bare oxides and graphite were 18% off, which passes (rev-vdW-DF2 was 29% off, and misses). The 20 prefactors of desorption were 1.5 decades off, mostly too high, which only just passes, but is no better than guessing one value for all. The 16 free-energy barriers to a first reaction on metals were 26% off, mostly too low, which misses (rev-vdW-DF2 was 26% off, mostly too low, and misses). The 14 free-energy barriers to a layer's decomposition on metals were 51% off, mostly too high, which misses, and is no better than guessing one value for all (rev-vdW-DF2 was 50% off, and misses). The worst was four times too high, in a perfect layer that left its fragments no free site, and 3 more layers gave no value. The 10 chances that a precursor reacts at a collision were 4.2 decades off, too high in 8, which misses, and is no better than guessing one value for all (rev-vdW-DF2 was 4.0 decades off, too high in 8, and misses). About half of those references are our estimates from the dose that saturates a face, whereas the calculation is for its best site. The 12 chances that H₂ or CH₄ reacts at a collision with a metal were 1.6 decades off, too high in 12, which passes (rev-vdW-DF2 was 1.0 decades off, too high in 10, and passes). The 43 full layers' densities were 27% off, which misses. On metals the outcome was right for 42 of 43 molecules that react on heating, and 18 of 27 that leave whole, which misses. Another 5 of its slowest cases hadn't ended. No rate was checked for a precursor of Mo, Ru or Hf, on a native oxide, or for any precursor on a layer. The SiO₂ slab isn't in its lowest form. The values here count from the slab as it was prepared, unless they say otherwise.", "definitions": "Energies are electronic ones, in eV, with no zero-point term. A binding energy, a top and a reaction energy count from the surface and the molecule apart, and are negative where they lie lower. A reaction's top is its highest saddle, or what stands in for one, and its products may lie higher still. Its barrier is that top above the whole molecule's bound state, as it's given. No barrier was searched between that state and the gas or a path's start, so the desorption barrier is taken as the binding's size. A reaction's values are those of the site where its path was followed, and its product may lie lower at another. A table of the fastest reaction's rates takes each method's own fastest at each temperature. A star marks what is bound to the surface, and ·H a molecule or ligand that has taken up a hydrogen.", "rates": {"about": "Rates are by transition-state theory, from each named method's energies on r²SCAN+rVV10's structures, with a value for each temperature. The spread is the range of the methods' logarithms. rev-vdW-DF2 and optB88-vdW are close kin, so their agreement shows little. Gases are ideal, with their translation, rigid rotation, symmetry number and spin. Calculated vibrations are r²SCAN+rVV10's harmonic ones, of the whole molecule and of the surface's light atoms that it engages. A small imaginary one counts as real, and any under 50 cm⁻¹ is raised to that. Every site is taken to cover 0.2 nm², to match the calculated one, to ignore its neighbours and to trap each molecule that strikes it while it's empty. Desorption follows from that by detailed balance. “At once” marks a constant over kT/h, about 10¹³ s⁻¹, where this theory fails and no spread is given. A reaction's rate is how fast an unreacted site is converted for good, if that were its only reaction. A product can fall back until its by-product leaves, or until a further step uses it up, which is assumed to take a second. Only the time that a site spends unreacted is counted, so a rate can exceed that step's. The rate includes the wait for a molecule, so it can't exceed the collisions, and methods that all reach that limit may still differ on the barrier. Tunnelling, other conformers and a weakly bound molecule's free gliding are left out, so the spread isn't the whole error. These are single steps on an ideal face, and not rates of growth.", "celsius": [400, 500, 600], "pressures_Pa": {"precursor": 10}}, "surfaces": {"bare Ge": {"is": "bare Ge(100), with buckled dimers (p(2×2))", "note": "The p(2×2) buckling stands in for the real face's closely related c(4×2).", "slab's_band_edges_from_the_vacuum_eV": {"r²SCAN+rVV10": {"highest_filled": -5.0, "lowest_empty": -4.58}, "HSE06-D3(BJ)": {"highest_filled": -5.1, "lowest_empty": -4.34}}}, "SiO₂": {"is": "amorphous SiO₂ with 4.1 OH per nm²", "note": "This is one patch of 1.5 nm² of one glass, whose sites differ from each other and from other patches'. It has strained small rings, and hollows about 5 Å deep.", "slab's_band_edges_from_the_vacuum_eV": {"r²SCAN+rVV10": {"highest_filled": -8.15, "lowest_empty": -1.93}, "HSE06-D3(BJ)": {"highest_filled": -9.09, "lowest_empty": -1.75}}}}, "precursor_on_the_clean_surfaces": {"bare Ge": {"cell": "1.28 nm², 72 atoms before the gas, 2×2 k-points and 510 eV", "doubts": ["Scissions were searched for within a row of dimers. One across the trough between two rows is given only if a pose fell that way, and its top might be lower, as one molecule's was by 0.25 eV."], "whole_molecule": {"held_by": "one of its H, which bridges to the face's Ge", "shortest_distances_Å": {"its H to the face's Ge": 1.92}, "its_most_stretched_bond": "Si–H, by 4%", "binding_energy_eV": {"r²SCAN+rVV10": -0.53, "rev-vdW-DF2": -0.41, "optB88-vdW": -0.48, "HSE06-D3(BJ)": -0.64, "spread": "0.23 eV (43%)"}, "vibrations": "calculated", "desorption": {"log10_prefactor_per_second_at_500_C": 15.0, "log10_rate_constant_per_second": {"r²SCAN+rVV10": [12.1, 12.5, 12.8], "rev-vdW-DF2": [13.0, "at once", "at once"], "optB88-vdW": [12.5, 12.8, 13.1], "HSE06-D3(BJ)": [11.3, 11.8, 12.2], "spread": [1.7, null, null]}}}, "fastest_reaction_by_r²SCAN+rVV10_at_500_C": {"equation": "SiH₃Me → SiH₂Me* + H*", "doubts": ["Some of these results are doubtful; see the notes after them."], "sort": "scission of its Si–H bond", "lengths_at_its_top_Å": {"Si–H, parting": 1.8, "Si–Ge, forming": 2.73, "H–Ge, forming": 1.66}, "barrier_eV": {"r²SCAN+rVV10": 0.61, "rev-vdW-DF2": 0.71, "optB88-vdW": 0.78, "HSE06-D3(BJ)": 0.71, "spread": "0.17 eV (28%)"}, "top_eV": {"r²SCAN+rVV10": 0.09, "rev-vdW-DF2": 0.3, "optB88-vdW": 0.3, "HSE06-D3(BJ)": 0.08, "spread": "0.22 eV"}, "reaction_energy_eV": {"r²SCAN+rVV10": -1.62, "rev-vdW-DF2": -1.24, "optB88-vdW": -1.27, "HSE06-D3(BJ)": -1.7, "spread": "0.46 eV (28%)"}, "vibrations": "calculated", "log10_prefactor_per_second_at_500_C": 12.4, "notes_on_the_results": {"doubts": ["By r²SCAN+rVV10 at 500 °C its product mostly falls back, so its rate rests on the assumed further step, and would be higher if that is quicker."]}}, "log10_rate_of_the_fastest_reaction_per_site_per_second": {"r²SCAN+rVV10": [0.0, -1.2, -2.3], "rev-vdW-DF2": [-2.6, -3.7, -4.5], "optB88-vdW": [-2.4, -3.5, -4.3], "HSE06-D3(BJ)": [0.3, -0.7, -1.9], "spread": [2.9, 3.0, 2.6]}}, "SiO₂": {"cell": "1.45 nm², 101 atoms before the gas, 1×1 k-points and 540 eV", "whole_molecule": {"held_by": "no bond or hydrogen bond, going by distances", "shortest_distances_Å": {"its H to the face's H": 2.08}, "bader_charge_of_the_bound_molecule_e": 0.02, "binding_energy_eV": {"r²SCAN+rVV10": -0.48, "rev-vdW-DF2": -0.48, "optB88-vdW": -0.65, "HSE06-D3(BJ)": -0.6, "ωB97M-V": -0.53, "spread": "0.17 eV (35%)"}, "vibrations": "calculated", "desorption": {"log10_prefactor_per_second_at_500_C": 14.6, "log10_rate_constant_per_second": {"r²SCAN+rVV10": [12.2, 12.5, 12.7], "rev-vdW-DF2": [12.2, 12.5, 12.7], "optB88-vdW": [10.9, 11.4, 11.7], "HSE06-D3(BJ)": [11.3, 11.7, 12.0], "ωB97M-V": [11.8, 12.2, 12.4], "spread": [1.3, 1.1, 1.0]}}}, "fastest_reaction_by_r²SCAN+rVV10_at_500_C": {"equation": "O–H* + SiH₃Me → O–SiH₂Me* + H₂", "sort": "exchange of its H with the face's O–H", "lengths_at_its_top_Å": {"O–H, parting": 1.18, "Si–H, parting": 1.72, "H–H, forming": 1.03, "Si–O, forming": 1.84}, "barrier_eV": {"r²SCAN+rVV10": 1.49, "rev-vdW-DF2": 1.5, "optB88-vdW": 1.56, "HSE06-D3(BJ)": 1.64, "ωB97M-V": 1.78, "spread": "0.29 eV (19%)"}, "top_eV": {"r²SCAN+rVV10": 1.01, "rev-vdW-DF2": 1.02, "optB88-vdW": 0.91, "HSE06-D3(BJ)": 1.05, "ωB97M-V": 1.25, "spread": "0.34 eV (34%)"}, "reaction_energy_with_the_by_product_in_the_gas_eV": {"r²SCAN+rVV10": -1.1, "rev-vdW-DF2": -1.08, "optB88-vdW": -1.28, "HSE06-D3(BJ)": -1.07, "ωB97M-V": -1.13, "spread": "0.21 eV (19%)"}, "desorption_barrier_of_the_by_product_eV": {"r²SCAN+rVV10": 0.04, "rev-vdW-DF2": 0.05, "optB88-vdW": 0.07, "HSE06-D3(BJ)": 0.06, "ωB97M-V": 0.05, "spread": "0.03 eV"}, "vibrations": "calculated", "log10_prefactor_per_second_at_500_C": 10.8}, "log10_rate_of_the_fastest_reaction_per_site_per_second": {"r²SCAN+rVV10": [-6.8, -5.9, -5.2], "rev-vdW-DF2": [-6.9, -5.9, -5.2], "optB88-vdW": [-6.0, -5.2, -4.5], "HSE06-D3(BJ)": [-7.1, -6.1, -5.4], "ωB97M-V": [-8.6, -7.5, -6.5], "spread": [2.6, 2.3, 2.0]}}}, "comparison": {"about": "These are calculated steps on ideal slabs, and no forecast of whether or where a film grows, even where the methods agree. A rule that we built on such steps called 22 of 50 published cases of selective deposition rightly (44%), where always saying “no selectivity” gets 25. What follows comes from the same states as the rates above. The precursor's uptake is how often an empty site gains it for at least a second. Where the bound molecule stays that long, every collision is assumed to count, less any that a calculated saddle before that state turns back. Otherwise it's the collisions times the chance of its likeliest reaction that leaves its central atom there. It has a range where a product can fall back or carry that atom off, or where the whole molecule, if it ignored its neighbours, would fill most sites but leaves within a second, as the further step that uses that state up takes a second or no time. Where r²SCAN+rVV10 has a by-product leave within that second, its calculated exit is the further step, and gives no range.", "log10_of_the_precursor's_uptake_on_bare Ge_over_that_on_SiO₂": {"r²SCAN+rVV10": [6.9, "4.7 to 6.4", "2.9 to 5.8"], "rev-vdW-DF2": ["4.3 to 5.6", "2.2 to 5.0", "0.7 to 4.6"], "optB88-vdW": ["3.7 to 4.7", "1.7 to 4.3", "0.2 to 3.9"], "HSE06-D3(BJ)": [7.4, "5.4 to 6.7", "3.5 to 6.0"], "spread": [3.7, 3.7, 3.3]}, "at_500_C": "By r²SCAN+rVV10, on bare Ge the precursor is taken up by reacting (SiH₃Me → SiH₂Me* + H*), at about 10^-1 s⁻¹, or at about 10^1 s⁻¹ if that product, which can fall back, is used up at once. On SiO₂ the precursor is taken up by reacting (O–H* + SiH₃Me → O–SiH₂Me* + H₂), at about 10^-6 s⁻¹. Its calculated uptake is at least tenfold faster on bare Ge by all 4 methods."}, "run_times": {"about": "Measured hours of all the calculations that this pair draws on, most of which other records share. A card is a GPU.", "programs": ["dft", "dft", "PET-MAD-S 1.6.0", "simple-dftd3 1.7"], "r²SCAN+rVV10": {"core_hours": 102.77}, "rev-vdW-DF2": {"core_hours": 5.55}, "optB88-vdW": {"core_hours": 8.64}, "HSE06-D3(BJ)": {"core_hours": 29.48}, "ωB97M-V": {"core_hours": 15.55, "card_hours": 0.01}, "searches, and other runs": {"core_hours": 39.24, "card_hours": 0.05}}}